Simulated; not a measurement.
{"formula": "TlCaTiBr6", "space_group": "C2/c", "property": "refractive index and optical absorption", "method": {"name": "r²SCAN+U+rVV10 by independent particles, moved to HSE06's gap, without excitons, local fields, phonons or spin–orbit coupling", "program": "dft", "known_error": "We have no test on magnets, and in our tests on 54 other crystals with direct gaps over 1.2 eV, it missed the refractive index measured below the gap by 3% on average."}, "notes": ["In a magnet one shift for all transitions is crude, and those within an ion's own shell, which colour many such crystals, are missing. If p, d or f levels of Tl form a band edge, spin–orbit coupling mixes them, which can brighten a weak or forbidden transition, though not one that parity forbids, and can shrink the spread between polarisations.", "HSE06 can hold up moments and open a false gap in a compound that is really a metal, as many with one d electron or a mixed valence are.", "The onsets share the error of HSE06's gap. In our tests on 44 magnetic insulators of 3d metals, HSE06 missed the measured gap, mostly an edge of absorption, by 0.7 eV on average, and was usually too wide.", "Coordinates of k are in the reciprocal axes of the conventional cell.", "The remaining notes are on the crystal's structure and ground state.", "In our tests on five chlorides and bromides, the gap in r²SCAN with a U was up to 1.5 eV too narrow.", "r²SCAN+U+rVV10 can choose the wrong magnetic order, or give one to a crystal that really has none.", "A U can give moments to a compound with one d electron that really has none, as it does the metal SrVO₃, and VO₂, whose ions really pair.", "With a U, an order of the d orbitals can distort a crystal far more than it really does."], "caution": "The crystal's structure or ground state is in some doubt; see the notes after the results.", "values": {"refractive_index_at_long_wavelengths": 1.93, "electronic_permittivity": 3.71, "refractive_index_at_589_nm": 2.0, "refractive_index_at_589_nm_by_polarisation": {"at 36° from a": 1.99, "at 36° from c": 2.01, "along b": 2.02}, "birefringence_at_long_wavelengths": 0.023, "birefringence_at_589_nm": 0.03, "abbe_number": null, "onset_of_direct_absorption_at_1_per_μm_eV": 2.61, "onset_above_band_gap_eV": 0.12, "onset_of_direct_absorption_at_10_per_μm_eV": 3.96, "direct_absorption_at_589_nm_per_μm": 0, "efficiency_of_an_ideal_solar_cell_0.5_μm_thick_by_direct_absorption_percent": 6.1}, "structure": {"cell": {"a": 7.184, "b": 12.33, "c": 13.624, "beta": 90.44}, "sites": [["Tl", "4a", 0, 0, 0], ["Ca", "4e", 0, 0.3326, 0.25], ["Ti", "4e", 0, 0.6683, 0.25], ["Br", "8f", 0.1294, 0.4857, 0.8633], ["Br", "8f", 0.1657, 0.1935, 0.8638], ["Br", "8f", 0.2064, 0.1774, 0.363]], "relaxed_in": "r²SCAN+U+rVV10 (U = 1.4 eV on Ti)", "starting_structure": "a calculated one from the Alexandria database"}, "ground_state": {"method": "r²SCAN+U+rVV10", "program": "dft", "energy_above_hull_meV_per_atom": 40, "magnetic_order": "ferromagnetic", "kind_of_order_is_decided_in_this_method": false}, "notes_on_the_results": {"notes": ["Every transition is moved up by 0.86 eV, which makes the least direct gap 2.49 eV, as in HSE06. That is also its band gap.", "The transition across r²SCAN+U+rVV10's least direct gap, at the zone-boundary point k = (0, 1, 0), is weak: its Kane energy 2|p|²/m is 0.02 eV, as a mean over polarisations. The first transition at that point whose mean Kane energy is 1 eV or more lies 1.66 eV higher.", "Some polarisation reaches 1 per μm at 2.57 eV, and at 2.72 eV all of them do, a spread of 0.15 eV. The first polarisation lies at 35° from a and the last at 23° from a, 58° apart.", "Up to 9 eV, the mean ε₂, smoothed by 0.1 eV, has peaks of 0.18 at 2.7 eV, 0.66 at 3.6 eV, 4.3 at 6.4 eV and 5.2 at 7.3 eV.", "The mean index rises by 0.0936 from 656 to 486 nm, for an Abbe number of 10.7, which doesn't count, since the crystal absorbs at or near those wavelengths.", "Sunlight (AM1.5G) offers 6.4 mA/cm² above the band gap of 2.49 eV, of which a film 500 nm thick on a mirror, with no reflection at its front, absorbs 3.1. With only the radiative loss of a perfect absorber with that gap, a film's efficiency would be 6.1%.", "The remaining notes are on the crystal's structure and ground state.", "The crystal's relaxation began in space group P-31c with 18 atoms in the primitive cell, and didn't keep that symmetry.", "The magnetic order is undecided, since the lowest states are too close to rank with confidence. The spins lie 7.1 Å or more apart and hardly couple, so they would be paramagnetic at all but the lowest temperatures.", "The gap depends on the order: in r²SCAN+U+rVV10 and on the same k-points, another state, with opposed spins and no net moment, has a gap that is 0.11 eV wider."]}, "run_times": {"this_property": ["HSE06 single point with band energies (18 atoms, 18 k-points, bands at 5 k-points, spin-polarised): 80 s on 32 vCPUs (Intel Xeon).", "r²SCAN+U+rVV10 single point with independent-particle optics (18 atoms, 75 k-points, 202 bands, k·p interpolation between the k-points, spin-polarised): 1.9 min on 16 vCPUs (Intel Xeon).", "r²SCAN+U+rVV10 single point with independent-particle optics (18 atoms, 75 k-points, 1 k-point for the optics, 56 empty bands, spin-polarised): 70 s on 16 vCPUs (Intel Xeon).", "Together these used 93 vCPU-minutes."]}}